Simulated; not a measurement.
{"series": "recombinative desorption, as the site's atoms change (reaction: Br* + H* → HBr(g); crystal: Si; face: (001)-2×1; cover of the other sites: none; site: facing atoms of two dimer rows)", "what_changes": "the site's atoms", "about": "These values are gathered from the members' own records, and the series may have further members that aren't given here. A pair of members is compared in the methods that have both. The methods disagree on it if two put it in opposite orders, each by more than any stated margin, and it's otherwise too close to tell if one is within that margin. Signs are counted likewise. A percentage is null where the mean size is within the margin. Agreement between methods doesn't show that they're right.", "quantities": [{"quantity": "the largest rise on the whole way from the reactants to the products, any desorption included, in eV", "methods_and_checks": ["Plane-wave PAW DFT on slabs in the DFT code, with no zero-point terms. A learned potential proposed the structures, r²SCAN+rVV10 converged them, and any other method is a single point on those. This sort of step missed our check against measurements. Against 6 measured barriers to the desorption of H₂ from Si, Ge and diamond, and of HCl and HBr from Ge, with zero-point terms added and the lowest of our mechanisms for each, r²SCAN+rVV10 was off by 0.33 eV on average (15% of their mean size), and too high in 4. On the same structures the error was 0.34 eV (15%) in HSE06-D3(BJ), 0.43 eV (19%) in rev-vdW-DF2, 0.49 eV (21%) in RPBE. Of 8 differences over 0.3 eV between those cases, r²SCAN+rVV10 had the right sign in 8, and was off by 0.63 eV (39%) on average. Most of the references rest on desorption peaks with an assumed prefactor, and are uncertain by about 15%. The largest misses, on diamond, are each for one mechanism. RPBE has no dispersion term, so can put a state that dispersion binds, as it does a large adsorbed molecule, far too high. The methods' agreement is therefore also counted without it."], "members": [{"member": "at facing atoms of two dimer rows (Ge–Br and Ge–H)", "note": "No saddle was found. Its own record lists a doubt. In one of its states a bare dimer is flat, and the methods disagree on what that costs.", "r²SCAN+rVV10": 2.0, "HSE06-D3(BJ)": 1.94, "rev-vdW-DF2": 1.48, "RPBE": 1.11}, {"member": "at facing atoms of two dimer rows (Si–Br and Si–H)", "note": "No saddle was found. Its own record lists a doubt.", "r²SCAN+rVV10": 2.82, "HSE06-D3(BJ)": 2.72, "rev-vdW-DF2": 2.35, "RPBE": 1.99}], "agreement": {"margin": 0.03, "all methods but RPBE": {"on_each_member's_sign": {"agree": 2, "disagree": 0}, "on_each_pair's_order": {"agree": 1, "disagree": 0}}, "all methods": {"on_each_member's_sign": {"agree": 2, "disagree": 0}, "on_each_pair's_order": {"agree": 1, "disagree": 0}}, "HSE06-D3(BJ) against r²SCAN+rVV10": {"on_each_member's_sign": {"agree": 2, "disagree": 0}, "on_each_pair's_order": {"agree": 1, "disagree": 0}, "mean_difference": -0.08, "mean_absolute_difference_as_percent_of_the_mean_size": 3.3, "mean_absolute_difference_in_changes_between_members_as_percent_of_their_mean_size": 4.9}, "rev-vdW-DF2 against r²SCAN+rVV10": {"on_each_member's_sign": {"agree": 2, "disagree": 0}, "on_each_pair's_order": {"agree": 1, "disagree": 0}, "mean_difference": -0.495, "mean_absolute_difference_as_percent_of_the_mean_size": 20.5, "mean_absolute_difference_in_changes_between_members_as_percent_of_their_mean_size": 6.1}, "RPBE against r²SCAN+rVV10": {"on_each_member's_sign": {"agree": 2, "disagree": 0}, "on_each_pair's_order": {"agree": 1, "disagree": 0}, "mean_difference": -0.86, "mean_absolute_difference_as_percent_of_the_mean_size": 35.7, "mean_absolute_difference_in_changes_between_members_as_percent_of_their_mean_size": 7.3}}}, {"quantity": "the reaction energy, in eV", "methods_and_checks": ["Plane-wave PAW DFT on slabs in the DFT code, with no zero-point terms. A learned potential proposed the structures, r²SCAN+rVV10 converged them, and any other method is a single point on those. This sort of step missed our check against measurements. Against 6 measured barriers to the desorption of H₂ from Si, Ge and diamond, and of HCl and HBr from Ge, with zero-point terms added and the lowest of our mechanisms for each, r²SCAN+rVV10 was off by 0.33 eV on average (15% of their mean size), and too high in 4. On the same structures the error was 0.34 eV (15%) in HSE06-D3(BJ), 0.43 eV (19%) in rev-vdW-DF2, 0.49 eV (21%) in RPBE. Of 8 differences over 0.3 eV between those cases, r²SCAN+rVV10 had the right sign in 8, and was off by 0.63 eV (39%) on average. Most of the references rest on desorption peaks with an assumed prefactor, and are uncertain by about 15%. The largest misses, on diamond, are each for one mechanism. RPBE has no dispersion term, so can put a state that dispersion binds, as it does a large adsorbed molecule, far too high. The methods' agreement is therefore also counted without it."], "members": [{"member": "at facing atoms of two dimer rows (Ge–Br and Ge–H)", "note": "Its own record lists a doubt. In one of its states a bare dimer is flat, and the methods disagree on what that costs.", "r²SCAN+rVV10": 2.0, "HSE06-D3(BJ)": 1.94, "rev-vdW-DF2": 1.48, "RPBE": 1.11}, {"member": "at facing atoms of two dimer rows (Si–Br and Si–H)", "note": "Its own record lists a doubt.", "r²SCAN+rVV10": 2.82, "HSE06-D3(BJ)": 2.72, "rev-vdW-DF2": 2.35, "RPBE": 1.99}], "agreement": {"margin": 0.03, "all methods but RPBE": {"on_each_member's_sign": {"agree": 2, "disagree": 0}, "on_each_pair's_order": {"agree": 1, "disagree": 0}}, "all methods": {"on_each_member's_sign": {"agree": 2, "disagree": 0}, "on_each_pair's_order": {"agree": 1, "disagree": 0}}, "HSE06-D3(BJ) against r²SCAN+rVV10": {"on_each_member's_sign": {"agree": 2, "disagree": 0}, "on_each_pair's_order": {"agree": 1, "disagree": 0}, "mean_difference": -0.08, "mean_absolute_difference_as_percent_of_the_mean_size": 3.3, "mean_absolute_difference_in_changes_between_members_as_percent_of_their_mean_size": 4.9}, "rev-vdW-DF2 against r²SCAN+rVV10": {"on_each_member's_sign": {"agree": 2, "disagree": 0}, "on_each_pair's_order": {"agree": 1, "disagree": 0}, "mean_difference": -0.495, "mean_absolute_difference_as_percent_of_the_mean_size": 20.5, "mean_absolute_difference_in_changes_between_members_as_percent_of_their_mean_size": 6.1}, "RPBE against r²SCAN+rVV10": {"on_each_member's_sign": {"agree": 2, "disagree": 0}, "on_each_pair's_order": {"agree": 1, "disagree": 0}, "mean_difference": -0.86, "mean_absolute_difference_as_percent_of_the_mean_size": 35.7, "mean_absolute_difference_in_changes_between_members_as_percent_of_their_mean_size": 7.3}}}]}